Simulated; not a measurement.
{"material": "amorphous Ta₄₀Ba₃₁Ti₁₇Ge₁₂ oxide", "nominal_atomic_percent": {"Ba": 10.73, "Ge": 4.15, "O": 65.4, "Ta": 13.84, "Ti": 5.88}, "how_its_cells_were_made": "The learned potential PET-MAD-S 1.6 cooled 6 melts of about 101 atoms (starting temperature 4200 to 4400 K) at 92 to 97 K/ps, with its pressure corrected to DFT's, to 45% of their starting temperature, and then to 300 K in a few ps. VASP, in r²SCAN+rVV10 without spin, then relaxed each glass's atoms and volume at 0 K. Springs kept the hot anions from pairing. So fast a quench leaves more disorder than a real glass has, and the composition may really crystallise or unmix.", "cell": "Number 4 of 6. One cell's values scatter about the glass's.", "atoms_in_the_cell": {"Ba": 10, "Ge": 4, "O": 65, "Ta": 14, "Ti": 6}, "structure": {"method": "A learned potential's quench, last relaxed in r²SCAN+rVV10 by our DFT code.", "cubic_cell_side_angstrom": 11.511, "positions_angstrom": {"Ba": [[1.83, 7.63, 7.18], [0.09, 4.58, 8.65], [1.28, 7.63, 2.72], [5.28, 8.75, 4.66], [6.12, 2.23, 8.43], [5.84, 1.59, 4.15], [10.11, 0.34, 2.6], [5.9, 6.25, 1.19], [9.25, 0.28, 9.61], [6.14, 9.67, 8.52]], "Ge": [[10.19, 6.3, 5.67], [3.94, 0.53, 10.54], [1.06, 9.25, 11.03], [3.95, 5.09, 4.52]], "O": [[10.07, 2.23, 7.52], [6.11, 4.79, 7.59], [10.17, 10.13, 4.82], [5.84, 9.05, 1.38], [7.24, 7.28, 8.26], [10.48, 4.4, 11.12], [10.65, 9.27, 2.21], [0.18, 5.83, 6.31], [1.38, 3.1, 10.97], [2.19, 8.47, 9.87], [1.78, 0.22, 6.38], [3.58, 9.57, 2.8], [5.32, 7.64, 10.26], [8.17, 4.76, 0.97], [3.24, 5.17, 6.14], [7.71, 4.97, 3.74], [2.09, 9.66, 0.85], [6.92, 5.4, 10.31], [4.02, 6.71, 8.42], [4.63, 10.68, 11.4], [3.96, 6.52, 3.59], [5.61, 0.18, 6.84], [4.54, 5.21, 10.52], [3.53, 3.8, 1.06], [10.17, 3.82, 2.39], [9.21, 5.52, 9.03], [6.34, 6.65, 5.59], [7.46, 9.48, 5.79], [0.55, 1.43, 8.96], [8.24, 2.84, 10.0], [3.95, 2.1, 6.47], [1.05, 2.38, 2.05], [8.75, 7.15, 1.82], [8.85, 5.24, 6.11], [8.36, 1.16, 4.23], [6.63, 0.4, 1.74], [9.68, 7.82, 6.5], [5.47, 4.2, 4.71], [2.45, 0.66, 11.45], [7.47, 2.89, 6.15], [0.25, 10.73, 10.53], [1.22, 8.95, 5.14], [8.59, 10.13, 0.61], [1.14, 11.27, 3.68], [8.94, 9.42, 8.34], [3.73, 0.16, 8.85], [8.45, 0.16, 6.91], [3.9, 11.28, 4.8], [11.06, 10.9, 7.05], [10.25, 6.31, 3.89], [6.84, 11.44, 10.32], [3.09, 3.6, 8.7], [11.37, 8.1, 0.04], [3.61, 1.2, 2.54], [3.85, 9.57, 6.94], [8.95, 7.84, 10.59], [3.56, 7.48, 0.64], [11.17, 7.4, 8.78], [2.12, 5.56, 10.34], [10.78, 1.59, 0.2], [10.82, 1.4, 5.26], [2.97, 3.72, 3.9], [4.44, 2.22, 10.57], [1.23, 2.94, 6.73], [0.92, 5.23, 1.59]], "Ta": [[8.9, 1.67, 5.92], [3.23, 3.85, 10.63], [6.96, 4.99, 5.78], [5.92, 6.2, 8.92], [0.77, 1.13, 10.76], [8.61, 4.5, 10.58], [3.39, 6.99, 10.25], [0.07, 3.77, 1.07], [9.06, 5.36, 2.63], [0.2, 1.32, 6.97], [9.12, 9.76, 6.38], [9.62, 8.57, 0.88], [3.78, 11.42, 6.83], [9.37, 7.51, 8.81]], "Ti": [[4.04, 9.24, 1.05], [2.77, 2.82, 2.37], [6.69, 10.72, 0.53], [2.96, 3.47, 6.88], [2.9, 11.21, 3.33], [0.46, 10.49, 5.29]]}}, "density": {"method": "The volume that VASP's r²SCAN+rVV10 gave after the learned potential's quench.", "known_error": "It was 4% from the measured density (root mean square) in 45 oxide glasses and dense films.", "g_per_cm3": 6.01}, "thermal_conductivity": {"method": "Calculated by the harmonic theory of Allen and Feldman, in r²SCAN+rVV10 without spin, by our plane-wave PAW DFT code. That relaxed the cell's atoms again at its volume, to 0.003 eV/Å, and found its force constants by perturbation theory, at 500 eV and Γ. They were interpolated to 4×4×4 wavevectors, with the long-ranged forces of the Born charges. A mode's diffusivity sums its couplings to the others by the heat flux, and we gave that sum's delta function a Gaussian's standard deviation of 0.99 meV, which is four spacings of the lower half of the modes. The modes have Bose–Einstein statistics, and the structure is frozen at every temperature. Anharmonicity, the long free paths of sound waves, any electrons' heat and a film's interfaces are left out.", "known_error": "It usually reads low, and it failed its check on films. For about 55 bulk oxide glasses at room temperature, it gave a median 0.8 of the measured value, and 0.65 to 1.1 for eight in ten. About a quarter of those were measured as diffusivities, which we multiplied by our own heat capacities. For 19 oxide and nitride films the median was 0.8 too, but that range was 0.5 to 1.6, and it predicted the changes between one laboratory's films no better than assuming none. In–Zn and In–Ga–Zn oxides read 0.45 to 0.75, and no oxide of Hf or Zr could be checked. Other temperatures are nearly unchecked, and the cold values can be much lower still, as Si₃N₄'s was at 100 K.", "at_300_k_w_per_m_k": 0.543, "along_x_y_and_z_at_300_k_w_per_m_k": [0.568, 0.504, 0.556], "by_temperature_w_per_m_k": {"100 K": 0.311, "150 K": 0.4, "200 K": 0.463, "250 K": 0.509, "300 K": 0.543, "400 K": 0.587, "500 K": 0.613, "600 K": 0.63}}, "dielectric_response": {"method": "Perturbation theory in r²SCAN+rVV10 by our DFT code, on a shifted 2×2×2 mesh, with the ions' part from the harmonic modes at Γ. One soft mode can dominate that part in a cell.", "known_error": "These weren't themselves checked against measurements. In 356 oxide cells both constants were a median 2% above those of a method in VASP, whose static constant erred by about 25% against measured oxides. That one was 1.6 to 1.8 times too high for five of nine films with much La or Zr, and only 0.4 to 0.6 of the four highest measured constants, those of Nb₂O₅, SrTa₂O₆, LaLuO₃ and a bismuth borate.", "electronic_dielectric_constant": 3.72, "static_dielectric_constant": 14.4, "mean_born_charges_e": {"Ba": 2.84, "Ge": 3.67, "O": -2.24, "Ta": 5.53, "Ti": 4.21}}, "run_times": ["r²SCAN+rVV10 relaxation, perturbation theory with a field and Allen–Feldman sums in our DFT code (99 atoms): 622 s on 16 vCPUs (AMD EPYC)."]}